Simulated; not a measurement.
{"formula": "SnO2", "space_group": "P4_2/mnm", "property": "relaxed structure and ground state", "method": {"name": "vdW-DF-cx", "program": "VASP 6.6.1", "in_general": "The crystal is relaxed with density functional theory in VASP, a plane-wave PAW code, using vdW-DF-cx, a nonlocal van der Waals functional, with spin. DFT starts from a learned potential's guess (PET-MAD or PET-OMat) where that lies near the starting structure, and from the starting structure too where the guess goes far. A few collinear magnetic orders are tried wherever a moment survives, and the relaxation keeps the starting symmetry unless such an order lowers it. All this is at 0 K, for perfectly ordered crystals, without zero-point energy, spin–orbit coupling or a Hubbard U. VASP gives the energies, forces and stresses, and our own optimiser moves the atoms and the cell, with the stress corrected for the finite cutoff."}, "values": {"volume_Å3_per_atom": 12.22, "density_g_per_cm3": 6.82, "formation_energy_eV_per_atom": -1.763, "band_gap_eV": 0.94, "least_direct_gap_eV": 0.94, "magnetic_order": "none"}, "structure": {"cell": {"a": 4.773, "c": 3.22}, "sites": [["Sn", "2a", 0, 0, 0], ["O", "4f", 0.3061, 0.3061, 0]], "relaxed_in": "vdW-DF-cx", "starting_structure": "a measured one from the Crystallography Open Database", "before_relaxation": {"space_group": "P4_2/mnm", "cell": {"a": 4.737, "c": 3.186}, "sites": [["Sn", "2a", 0, 0, 0], ["O", "4f", 0.3056, 0.3056, 0]]}}, "measured": ["Measured at an unlisted temperature: a = 4.737 Å and c = 3.186 Å (Bolzan et al., Acta Crystallographica B, 1997; COD 2101853). The relaxed volume is 2.6% larger. In the measured cell, the relaxed fractional coordinates put every atom within 0.01 Å of its measured place."], "notes_on_the_results": {"notes": ["Relaxed SnO₂: space group P4_2/mnm, 6 atoms in the primitive cell, 12.22 Å³ per atom, 6.82 g/cm³", "Neighbours: Sn has 6 O at 2.07 Å [SnO₆ octahedron, angles 78 to 102°]. O has 3 Sn at 2.07 Å. The shortest Sn–Sn distance is 3.22 Å.", "Formation energy: −1.763 eV per atom, from white Sn (space group I4_1/amd; vdW-DF-cx puts this form 56 meV per atom lower than grey Sn) and O₂ molecules.", "Magnetism: no moments survive from a start with parallel spins.", "Band gap (vdW-DF-cx): 0.94 eV, direct, at Γ."]}, "run_times": {"this_calculation": ["VASP, vdW-DF-cx single point, 2 runs (6 atoms): 28 s (72 k-points, spin-polarised, light settings) and 37 s (300 k-points) on 16 vCPUs (AMD EPYC).", "The learned potential PET-OMat, finite-difference Hessian to precondition DFT's relaxation (6 atoms): 8 s on 4 vCPUs (AMD EPYC).", "VASP, vdW-DF-cx relaxation (6 atoms, 175 k-points, 3 steps): 46 s on 16 vCPUs (AMD EPYC).", "VASP, vdW-DF-cx single point with band energies (6 atoms, 300 k-points, bands at 166 k-points): 40 s on 16 vCPUs (AMD EPYC).", "Together these used 41 vCPU-minutes."]}}